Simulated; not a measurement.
{"material": "amorphous SiO₂/largely crystalline HfO₂ with an oxide layer of 50% Dy and 50% Po", "family": "dipole layers between amorphous silica and largely crystalline hafnia", "design": {"dopant": "Dy", "codopant": "Po", "share": 50}, "added_cations_1e14_per_cm2": {"Dy": 3.63, "Po": 3.63}, "method": "Learned potentials made this structure. NEP89 quenched the two films, and PET-MAD relaxed them, and then, with every mass set to 25 u, melted the middle of the stack at 5000 K, held it at 3200 K for 4.5 ps, cooled it to 1400 K in 9 ps and then to 100 K, and relaxed it. r²SCAN in our DFT code at 500 eV (PAW, Γ point, dipole correction) then relaxed it for up to 12 steps, towards 0.12 eV/Å. Atoms tagged 0 stayed where the potentials put them, and those tagged 2 moved as one body. The undoped stacks' and crystalline oxides' values were calculated beforehand in our DFT code, with the same PAW files. A threshold shift is the vacuum step of a blank, which is the same stack with a layer of HfO₂, less this stack's. The learned potential is poor for open 4f shells, so it melted Y in place of Dy, and only the DFT relaxation tells the two apart. There Dy is trivalent, with its 4f electrons held in the core, so their levels are left out of the gap.", "check_against_measurements": "This method missed its check: for six elements, differences between mean shifts were 0.32 V off, where 0.25 was allowed and predicting no change gives 0.44. That supports a large change's direction, and not its size. The other quantities are unchecked. Measured with Dy alone, in other stacks: about −0.25 V from a 1 nm cap, of which an unknown share reached the interface (Van Elshocht et al., Journal of Vacuum Science and Technology B 27, 209, 2009). No measured shift was compared for Po.", "limits": "There is no silicon channel, gate metal or fixed charge, and the layer was put at the interface by hand. The potentials have no explicit long-range electrostatics. PET-MAD's energies favour large dipoles more than r²SCAN's do, so it probably exaggerates differences between layers. The slab's free faces can set its gap. The melt's height is fixed by an assumed volume for each oxide, which the added thickness mostly repeats.", "note": "This is one small glass. Its step scatters from glass to glass by 0.6 to 1.2 V, depending on the layer, so only the mean of many is a prediction. A state's shares are as our DFT code divides it among the atoms, and another division would give other shares.", "caution": "Some of these results are doubtful; see the notes after them.", "zero_of_the_shifts": "The blank only adds HfO₂ to HfO₂, which should shift nothing, yet its vacuum step lies 0.26 ± 0.05 V from that of the stack with no layer, for an unknown cause. So the zero of these shifts is unsure by about that much, and those from the blank were mostly more negative than the measured ones.", "threshold_shift_of_all_cells_V": {"mean": -0.681, "standard_error": 0.073, "cells": 126, "mean_from_the_stack_with_no_layer": -0.402}, "r2SCAN": {"vacuum_step_hafnia_less_silica_eV": -0.948, "slab_gap_eV": 2.748, "highest_filled_state_shares": {"Si": 0.02, "O": 0.95, "Hf": 0.02, "Po": 0.0, "Dy": 0.01}, "lowest_empty_state_shares": {"Si": 0.04, "O": 0.47, "Hf": 0.0, "Po": 0.47, "Dy": 0.0}, "threshold_shift_V": -0.445, "largest_force_left_eV_per_angstrom": 0.048, "dopants": {"Dy": {"effective_coordination_number": 5.26, "oxygen_bond_angstrom": 2.269, "share_of_its_oxygens_on_Si": 0.53, "share_of_its_oxygens_on_Hf": 0.58}, "Po": {"effective_coordination_number": 4.04, "oxygen_bond_angstrom": 2.119, "share_of_its_oxygens_on_Si": 0.4, "share_of_its_oxygens_on_Hf": 0.6}}, "Si_O_Si_bridges": 40, "oxygens_on_one_Si": 16, "O_O_bonds": 0}, "structure_from_the_learned_potentials": {"cell_angstrom": [10.5, 10.5, 29.0], "elements": "Si O O O O O O O O O Si Si O Si O O O O O Si O O Si Si Si O O Si O O O O O Si Si Si Si O O O Si O Si O O Si O Si O O O O O O O Si Si O O Si O Si Si O O Si O O O O O Si Hf Hf O Hf Hf O O O Hf O Hf O O O O O O O O O O O Hf Hf O O O O O O O O O O O Hf O O O Hf O Hf Hf O Hf O O Hf O Hf Hf O O Hf O O Hf O O Hf Hf O Hf O O O Hf O Hf O O Hf O Po O Po O O O Dy O O O Po O O O Dy O Dy O Po Dy O", "tags": "0100100000001111101000011001101000111101010101101010101100100110000111101112121222122222222111221122211212211212121112121222111221112121111212211111111111111111111111", "positions_angstrom": [[1.001, 0.464, 6.143], [0.807, 9.146, 9.871], [0.733, 9.462, 5.517], [10.414, 1.648, 5.802], [3.87, 8.542, 12.888], [9.079, 9.995, 8.481], [3.467, 5.588, 7.356], [7.79, 6.24, 5.155], [2.524, 7.428, 5.53], [0.857, 7.606, 7.468], [3.625, 1.691, 6.607], [9.263, 5.832, 5.738], [9.39, 5.55, 11.972], [1.328, 6.511, 15.11], [4.473, 3.507, 14.918], [7.646, 0.294, 12.508], [7.757, 4.808, 9.502], [1.061, 4.887, 7.705], [1.646, 9.782, 12.458], [0.24, 6.236, 8.098], [2.949, 3.075, 7.094], [9.174, 3.035, 7.835], [0.988, 7.881, 5.866], [5.29, 2.177, 14.456], [1.978, 3.751, 10.788], [4.939, 6.402, 5.207], [7.831, 2.153, 5.777], [9.846, 2.253, 10.83], [0.127, 6.23, 9.683], [4.55, 7.909, 7.288], [4.815, 1.598, 10.236], [6.599, 3.22, 7.835], [0.977, 0.293, 7.749], [2.572, 4.368, 7.968], [4.618, 2.511, 11.577], [0.069, 10.34, 9.02], [0.224, 6.027, 11.281], [7.609, 9.099, 10.346], [10.41, 6.859, 5.146], [10.358, 5.904, 14.767], [3.802, 6.824, 6.322], [8.375, 2.468, 10.155], [9.294, 2.764, 6.211], [9.898, 2.374, 12.457], [5.089, 1.95, 5.939], [8.091, 9.371, 11.852], [2.862, 4.286, 9.543], [7.906, 3.385, 8.812], [2.971, 2.851, 11.665], [3.947, 0.714, 7.841], [0.983, 7.397, 11.724], [9.305, 6.053, 7.362], [9.665, 9.199, 12.052], [6.349, 5.993, 7.317], [0.576, 3.182, 10.235], [2.511, 9.047, 13.64], [7.565, 9.588, 8.811], [6.233, 4.165, 5.38], [1.443, 4.962, 11.769], [6.339, 5.727, 5.711], [6.504, 0.295, 8.585], [4.93, 0.41, 9.141], [0.643, 8.955, 11.48], [2.498, 0.951, 5.696], [7.126, 8.416, 7.792], [6.422, 2.822, 6.248], [9.533, 4.225, 5.486], [10.37, 0.826, 10.279], [5.681, 7.017, 9.604], [4.79, 1.64, 12.965], [4.556, 9.529, 9.946], [5.906, 7.376, 8.023], [1.493, 3.308, 19.64], [8.418, 10.469, 19.547], [7.565, 10.005, 15.182], [8.612, 7.096, 23.426], [5.741, 5.567, 18.087], [1.608, 8.35, 21.841], [3.514, 9.768, 20.21], [1.612, 0.375, 22.036], [3.361, 9.762, 22.325], [5.111, 8.35, 21.843], [0.919, 1.58, 16.989], [10.364, 5.946, 23.849], [3.361, 3.139, 23.796], [8.611, 5.623, 22.04], [10.361, 8.386, 23.798], [5.11, 3.1, 21.84], [6.857, 3.138, 23.795], [6.861, 8.388, 23.801], [3.362, 0.699, 23.85], [1.395, 10.082, 17.445], [5.582, 9.856, 17.684], [1.461, 2.972, 15.62], [3.362, 4.511, 22.325], [10.361, 9.761, 22.328], [8.172, 4.79, 17.668], [3.461, 3.8, 20.189], [10.362, 3.138, 23.794], [6.86, 0.699, 23.854], [1.612, 3.101, 21.84], [4.346, 6.607, 19.316], [10.311, 4.315, 20.208], [3.362, 5.948, 23.852], [6.537, 7.451, 18.335], [8.61, 8.35, 21.843], [5.113, 0.375, 22.036], [5.044, 8.604, 19.373], [5.042, 0.849, 15.399], [5.11, 5.625, 22.036], [4.907, 3.627, 17.841], [6.861, 9.761, 22.33], [4.031, 5.793, 16.823], [1.613, 7.095, 23.423], [3.778, 10.37, 16.684], [6.539, 4.253, 19.862], [1.648, 9.652, 19.439], [8.61, 0.374, 22.04], [7.215, 5.558, 13.87], [5.112, 1.846, 23.423], [9.218, 3.594, 15.014], [8.611, 1.846, 23.425], [5.111, 7.096, 23.426], [6.86, 5.949, 23.85], [8.664, 9.616, 17.775], [8.455, 5.36, 15.637], [10.283, 10.042, 20.179], [10.362, 0.698, 23.85], [1.612, 1.848, 23.423], [10.266, 2.738, 18.173], [8.634, 7.428, 16.156], [2.579, 6.699, 18.179], [6.86, 4.512, 22.325], [5.725, 8.066, 15.194], [10.362, 4.512, 22.324], [2.037, 4.586, 18.095], [6.742, 9.67, 20.185], [2.327, 5.276, 14.854], [7.122, 8.645, 16.78], [1.614, 5.626, 22.033], [8.724, 3.61, 19.139], [3.357, 8.389, 23.795], [8.61, 3.1, 21.841], [3.163, 3.869, 16.419], [3.468, 8.622, 17.909], [6.062, 9.717, 13.798], [5.278, 6.54, 12.106], [5.321, 6.05, 14.466], [5.58, 3.771, 11.588], [1.271, 7.738, 19.192], [1.535, 7.861, 14.217], [7.12, 5.313, 11.442], [10.222, 0.61, 15.688], [1.294, 7.138, 16.596], [2.883, 9.871, 14.959], [5.133, 2.683, 19.671], [7.823, 1.816, 19.237], [6.438, 5.652, 16.184], [6.841, 2.451, 14.43], [0.502, 3.951, 13.872], [1.693, 1.427, 19.221], [10.312, 8.97, 16.32], [7.254, 8.313, 12.766], [4.134, 7.661, 10.869], [8.68, 1.506, 14.251], [3.079, 1.718, 17.038]]}, "structure_after_r2SCAN": {"cell_angstrom": [10.5, 10.5, 29.0], "elements": "Si O O O O O O O O O Si Si O Si O O O O O Si O O Si Si Si O O Si O O O O O Si Si Si Si O O O Si O Si O O Si O Si O O O O O O O Si Si O O Si O Si Si O O Si O O O O O Si Hf Hf O Hf Hf O O O Hf O Hf O O O O O O O O O O O Hf Hf O O O O O O O O O O O Hf O O O Hf O Hf Hf O Hf O O Hf O Hf Hf O O Hf O O Hf O O Hf Hf O Hf O O O Hf O Hf O O Hf O Po O Po O O O Dy O O O Po O O O Dy O Dy O Po Dy O", "tags": "0100100000001111101000011001101000111101010101101010101100100110000111101112121222122222222111221122211212211212121112121222111221112121111212211111111111111111111111", "positions_angstrom": [[1.001, 0.464, 6.143], [0.735, 9.135, 9.851], [0.733, 9.462, 5.517], [10.414, 1.648, 5.802], [3.671, 8.597, 12.768], [9.079, 9.995, 8.481], [3.467, 5.588, 7.356], [7.79, 6.24, 5.155], [2.524, 7.428, 5.53], [0.857, 7.606, 7.468], [3.625, 1.691, 6.607], [9.263, 5.832, 5.738], [9.334, 5.537, 11.938], [1.088, 6.692, 14.966], [4.275, 3.69, 14.744], [7.502, 0.41, 12.415], [7.775, 4.809, 9.502], [1.061, 4.887, 7.705], [1.498, 9.921, 12.348], [0.24, 6.236, 8.098], [2.949, 3.075, 7.094], [9.174, 3.035, 7.835], [0.988, 7.881, 5.866], [5.151, 2.369, 14.372], [1.922, 3.798, 10.764], [4.939, 6.402, 5.207], [7.831, 2.153, 5.777], [9.808, 2.274, 10.8], [0.103, 6.278, 9.672], [4.55, 7.909, 7.288], [4.804, 1.681, 10.166], [6.599, 3.22, 7.835], [0.977, 0.293, 7.749], [2.572, 4.368, 7.968], [4.568, 2.612, 11.482], [0.057, 10.359, 9.011], [0.156, 6.068, 11.26], [7.554, 9.086, 10.334], [10.41, 6.859, 5.146], [10.125, 6.102, 14.602], [3.802, 6.824, 6.322], [8.337, 2.429, 10.119], [9.294, 2.764, 6.211], [9.815, 2.425, 12.418], [5.089, 1.95, 5.939], [7.949, 9.453, 11.85], [2.841, 4.33, 9.544], [7.906, 3.385, 8.812], [2.917, 2.879, 11.609], [3.947, 0.714, 7.841], [0.857, 7.453, 11.745], [9.305, 6.053, 7.362], [9.524, 9.248, 12.036], [6.349, 5.993, 7.317], [0.521, 3.23, 10.215], [2.356, 9.198, 13.529], [7.565, 9.588, 8.811], [6.233, 4.165, 5.38], [1.405, 5.032, 11.719], [6.339, 5.727, 5.711], [6.504, 0.295, 8.585], [4.937, 0.445, 9.133], [0.5, 9.006, 11.456], [2.498, 0.951, 5.696], [7.126, 8.416, 7.792], [6.422, 2.822, 6.248], [9.533, 4.225, 5.486], [10.379, 0.855, 10.265], [5.631, 7.041, 9.595], [4.768, 1.756, 12.869], [4.553, 9.602, 10.004], [5.906, 7.376, 8.023], [1.197, 3.547, 19.431], [8.121, 10.708, 19.361], [7.328, 10.216, 15.055], [8.31, 7.359, 23.196], [5.5, 5.778, 17.943], [1.306, 8.613, 21.612], [3.247, 10.004, 19.972], [1.309, 0.639, 21.807], [3.058, 10.025, 22.096], [4.808, 8.613, 21.614], [0.702, 1.773, 16.841], [10.062, 6.209, 23.62], [3.058, 3.402, 23.567], [8.309, 5.887, 21.81], [10.059, 8.649, 23.569], [4.807, 3.363, 21.61], [6.555, 3.401, 23.566], [6.558, 8.652, 23.571], [3.06, 0.962, 23.62], [1.26, 10.28, 17.274], [5.369, 10.08, 17.531], [1.256, 3.14, 15.469], [3.059, 4.774, 22.096], [10.059, 10.024, 22.098], [7.94, 5.001, 17.508], [3.169, 4.013, 19.962], [10.059, 3.401, 23.565], [6.558, 0.962, 23.625], [1.309, 3.364, 21.611], [4.095, 6.791, 19.17], [10.031, 4.579, 19.982], [3.059, 6.212, 23.623], [6.286, 7.658, 18.18], [8.308, 8.614, 21.614], [4.811, 0.638, 21.806], [4.788, 8.798, 19.205], [4.876, 1.039, 15.286], [4.808, 5.888, 21.807], [4.679, 3.841, 17.653], [6.558, 10.024, 22.1], [3.814, 6.007, 16.642], [1.31, 7.359, 23.194], [3.577, 10.565, 16.559], [6.267, 4.478, 19.673], [1.357, 9.921, 19.299], [8.308, 0.637, 21.811], [6.998, 5.726, 13.75], [4.809, 2.109, 23.194], [9.021, 3.772, 14.899], [8.308, 2.11, 23.196], [4.808, 7.359, 23.196], [6.557, 6.212, 23.62], [8.424, 9.806, 17.621], [8.233, 5.544, 15.488], [9.987, 10.299, 19.971], [10.059, 0.962, 23.621], [1.31, 2.111, 23.194], [9.979, 2.918, 18.0], [8.402, 7.625, 16.011], [2.352, 6.916, 18.009], [6.557, 4.775, 22.095], [5.476, 8.265, 15.067], [10.06, 4.775, 22.095], [1.786, 4.785, 17.884], [6.45, 9.906, 19.981], [2.102, 5.475, 14.691], [6.896, 8.837, 16.634], [1.311, 5.889, 21.804], [8.448, 3.816, 18.972], [3.055, 8.652, 23.566], [8.308, 3.363, 21.612], [2.951, 4.06, 16.26], [3.319, 8.738, 17.655], [5.848, 9.911, 13.689], [5.122, 6.654, 12.028], [5.113, 6.245, 14.364], [5.492, 3.898, 11.486], [1.03, 8.012, 18.951], [1.33, 8.096, 14.17], [6.999, 5.449, 11.363], [10.012, 0.747, 15.582], [1.024, 7.269, 16.465], [2.794, 10.077, 14.778], [4.847, 2.92, 19.473], [7.498, 2.035, 19.041], [6.22, 5.856, 16.045], [6.691, 2.679, 14.399], [0.279, 4.116, 13.757], [1.407, 1.656, 19.021], [10.108, 9.116, 16.261], [7.051, 8.452, 12.754], [4.024, 7.729, 10.765], [8.499, 1.656, 14.17], [2.886, 1.931, 16.9]]}, "notes_on_the_results": {"known_limit": "Where our DFT code holds a lanthanide's 4f shell in the core, it uses pslibrary's PAW files with an added f projector. That projector was set by agreement with VASP, so a repeat in VASP isn't wholly independent. "}, "run_times": ["melt and quench of 2 cells with the learned potential PET-MAD, 64 runs (166 atoms): 2,064 to 7,037 s each on 4 vCPUs (AMD EPYC, Intel Xeon).", "r²SCAN relaxation in our DFT code, 128 runs (166 atoms): 518 to 2,985 s each on 16 vCPUs (AMD EPYC, Intel Xeon).", "HSE06 single point in our DFT code, 4 runs (166 atoms): 875 to 1,582 s each on 16 vCPUs (AMD EPYC, Intel Xeon)."]}